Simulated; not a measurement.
{"formula": "SrMoO3", "space_group": "P4/mmm", "property": "pair of antisites", "of": {"defect": "Mo and Sr on each other's sites", "charge": 0}, "method": {"name": "r²SCAN+U (U = 2.7 eV on Mo) supercell, relaxed in a fixed cell", "program": "dft", "known_error": "It wasn't checked against measurement; in seven tests a larger cell changed it by up to 0.34 eV, and may change it by more where the two atoms aren't neighbours or leave their sites."}, "notes": ["The remaining notes are on the crystal's structure and ground state.", "r²SCAN+U can choose the wrong magnetic order, or give one to a crystal that really has none.", "With a U, an order of the d orbitals can distort a crystal far more than it really does."], "caution": "The crystal's structure or ground state is in some doubt; see the notes after the results.", "values": {"energy_to_exchange_two_nearby_atoms_eV": null}, "structure": {"cell": {"a": 4.065, "c": 3.902}, "sites": [["Sr", "1a", 0, 0, 0], ["Mo", "1d", 0.5, 0.5, 0.5], ["O", "1c", 0.5, 0.5, 0], ["O", "2e", 0, 0.5, 0.5]], "relaxed_in": "r²SCAN+U (U = 2.7 eV on Mo)", "starting_structure": "a calculated one from the Materials Project"}, "ground_state": {"method": "r²SCAN+U", "program": "dft", "energy_above_hull_meV_per_atom": 30, "magnetic_order": "antiferromagnetic"}, "notes_on_the_results": {"notes": ["Its energy isn't settled. The crystal itself has a lower form, into which the defect lets it relax. With both atoms back on their own sites, the supercell of 80 atoms relaxes to 28 meV per atom under the crystal, or 2.20 eV in all. There O has moved furthest, by 0.35 Å, and to within 0.1 Å the space group is Imma. It changes the moments of atoms over 5.6 Å away by up to 0.5 μB, so the supercell has left the crystal's magnetic state. In a supercell of 80 atoms that repeats every 11.3 Å, the calculation gave 5.03 eV for the exchange of Mo–Sr (3.47 Å). The swap is set against the supercell relaxed without it, which lies 2.20 eV under the undistorted crystal. The cell's net moment changed by 4.00 μB. A lone swap's energy in this crystal may be very different, so nothing here counts as a value. A learned potential (PET-OMat) finds the crystal itself ready to distort, as DFT does, so DFT started from the undistorted crystal. Other minima weren't looked for, and one may be lower.", "The remaining notes are on the crystal's structure and ground state.", "The crystal's relaxation began in space group Pm-3m with 5 atoms in the primitive cell, and didn't keep that symmetry.", "The crystal lies 30 meV per atom above another structure of this formula, one from the Materials Project in space group P-1.", "The crystal comes out as a metal with its U, which suits insulators: a U favours moments, and an order of charges or orbitals that would open a gap can be missed."]}, "run_times": {"this_property": ["The learned potential PET-OMat, relaxations of a supercell with an antisite pair (80 atoms, 1 defect position): 50 s on 16 vCPUs (AMD EPYC).", "r²SCAN+U relaxation in a fixed cell, with its SCF unconverged (80 atoms, 16 k-points, spin-polarised, 11 steps): 40 min on 16 vCPUs (AMD EPYC).", "r²SCAN+U relaxation in a fixed cell (80 atoms, 16 k-points, spin-polarised, 24 steps): 2.8 h on 32 vCPUs (AMD EPYC).", "r²SCAN+U relaxation in a fixed cell (80 atoms, 16 k-points, spin-polarised, 15 steps): 47 min on 16 vCPUs (AMD EPYC).", "r²SCAN+U single point, 2 runs (spin-polarised): 18 s (10 atoms, 1,000 k-points) and 4.2 min (80 atoms, 16 k-points) on 16 vCPUs (AMD EPYC).", "r²SCAN+U single point (10 atoms, 128 k-points, spin-polarised): 12 s on 4 vCPUs (AMD EPYC).", "r²SCAN+U single point, 2 runs (80 atoms, 5×5×5 k-mesh, spin-polarised): 18 to 24 min each on 32 vCPUs (AMD EPYC).", "Together these used 137 vCPU-hours.", "Its runs, timed or not, include those on the perfect crystal."]}}